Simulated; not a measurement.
{"formula": "FeAt2", "space_group": "Ibam", "property": "relaxed structure and formation energy", "method": {"name": "r²SCAN+rVV10", "program": "our DFT code", "known_error": "On crystals of molecules or chains in our tests, it missed measured formation enthalpies by 0.07 eV per atom and volumes by 3% on average."}, "notes": ["DFT took every step of the relaxation. No distortion of lower symmetry was looked for, except any that an order of spins or orbitals brings, so the crystal may be unstable against one.", "The values with spin–orbit coupling rest on a further run, with no atom moved and the spins started along c. All the others leave it out. In our tests on six compounds, our DFT code and VASP differed by 0.01 eV per atom on average in the coupling's effect on the formation energy.", "The hull is built from a list of measured and predicted phases of these elements, in the same method. Most of those were relaxed by a learned potential and then loosely by DFT, which in a few left the potential's cell as it was.", "Nearly all the compounds of At from which the hull is built are copies of like elements' compounds, so a missing competing phase is likelier than usual.", "Astatine has no stable isotope, so this crystal is radioactive.", "Its gap is called direct or indirect in the zone of the magnetic cell, which is twice as large as the crystal's primitive cell and folds its bands.", "Without a U, the gap in r²SCAN+rVV10 of a compound with moments on an open d shell can be several times too narrow.", "r²SCAN+rVV10 can choose the wrong magnetic order, or give one to a crystal that really has none."], "caution": "Some of these results are doubtful; see the notes after them.", "values": {"formation_energy_eV_per_atom": -0.123, "energy_above_hull_meV_per_atom": 0, "band_gap_eV": 1.05, "gap_is_direct": true, "least_direct_gap_eV": 1.05, "density_g_per_cm3": 6.91, "volume_Å3_per_atom": 38.1, "magnetic_order": "antiferromagnetic", "kind_of_order_is_decided_in_this_method": true, "net_moment_μB_per_formula_unit": 0.0, "formation_energy_with_spin_orbit_eV_per_atom": -0.023, "band_gap_with_spin_orbit_eV": 1.07, "dimensions_of_bonding": 1, "is_polar": false, "nearest_neighbours_Å": {"Fe–At": 2.7}, "neighbours": {"Fe": "4 At at 2.70 Å and 2 Fe at 2.89 Å [FeAt₄ tetrahedron, angles 107 to 115°]", "At": "2 Fe at 2.70 Å (65° apart)"}, "lowest_mixture_of_other_formulas": [{"formula": "Fe3At8", "space_group": "C2/m", "share_of_atoms": 0.917, "formation_energy_eV_per_atom": -0.087, "structure_is_by_analogy": true}, {"formula": "Fe", "share_of_atoms": 0.083}], "energy_above_that_mixture_meV_per_atom": -43}, "structure": {"cell": {"a": 6.31, "b": 12.537, "c": 5.779}, "sites": [["Fe", "4a", 0, 0, 0.25], ["At", "8j", 0.256, 0.1288, 0]], "relaxed_in": "r²SCAN+rVV10", "before_relaxation": {"source": "a guess, made by putting other elements into another crystal's structure, with its cell estimated from like compounds, by learned potentials and a fit to DFT's volumes", "space_group": "Ibam", "cell": {"a": 7.272, "b": 14.208, "c": 4.948}, "sites": [["Fe", "4a", 0, 0, 0.25], ["At", "8j", 0.2411, 0.1209, 0]]}}, "notes_on_the_results": {"notes": ["The crystal's relaxation moved far from the starting structure.", "The strongest bonds, judged by their lengths, form chains, and the shortest contact between those is At–At at 4.19 Å.", "The formation energy is relative to ferromagnetic bcc Fe and solid At₂ (a calculated form, as the solid has never been made).", "Another structure of this formula, one built by analogy with a form of FeBr₂, in space group P-3m1, lies 44 meV per atom above the crystal.", "r²SCAN puts the magnetic metals Cr, Fe and Co too low in energy beside many of their compounds, so one that has been made can seem unstable, most of all where that element is among its competing phases. In our tests, the formation energies of CoSb, Co₂P, Zr₂Co, HfCo₂, FeGe, FeSi and Cr₃Si lay about 0.1 to 0.2 eV per atom above measured ones, but those of Pt's alloys with Cr or Fe (CrPt₃, FePt, FePt₃ and Fe₃Pt) lay about as far below. Spin–orbit coupling, left out unless a result names it, is strong in At. In our r²SCAN tests it raised four astatides' formation energies by 0.2 eV per At atom, lowered KAtF₄'s by as much, and narrowed the astatides' gaps by up to 0.9 eV.", "Spin–orbit coupling changes the gap by at most a third, and on average narrows the direct gaps by under a third of the least one, so the bands are taken not to be inverted by it. Its band edges weren't searched for again with spin–orbit coupling, so its gap with that may be too wide."]}, "run_times": {"relaxation_and_ground_state": ["Our DFT code, r²SCAN+rVV10 single point, 11 runs: from 12 s (6 atoms, 75 k-points, light settings) to 2.1 min (12 atoms, 48 k-points, spin-polarised, light settings) on 4 vCPUs (Intel Xeon), summing to 13 min.", "Our DFT code, r²SCAN+rVV10 single point, 12 runs (spin-polarised): from 22 s (12 atoms, 64 k-points, light settings) to 66 s (24 atoms, 32 k-points, light settings) on 16 vCPUs, summing to 8.9 min.", "Our DFT code, r²SCAN+rVV10 relaxation, unconverged (6 atoms, 64 k-points, spin-polarised, 30 steps): 3.4 min on 16 vCPUs (AMD EPYC).", "Our DFT code, r²SCAN+rVV10 relaxation, 4 runs (spin-polarised): from 97 s (6 atoms, 75 k-points, 19 steps) to 8.5 min (12 atoms, 120 k-points, 11 steps) on 16 vCPUs, summing to 17 min.", "Our DFT code, r²SCAN+rVV10 single point with band energies, 3 runs (12 atoms, spin-polarised): from 34 s (120 k-points, bands at 38 k-points) to 2.3 min (120 k-points, bands at 66 k-points) on 16 vCPUs, summing to 3.6 min.", "Our DFT code, r²SCAN+rVV10+SOC single point with band energies (12 atoms, 24 k-points, bands at 11 k-points): 5.0 min on 16 vCPUs (Intel Xeon).", "Together these used 11 vCPU-hours."]}}